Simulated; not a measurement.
{"material": "amorphous SiO₂/largely crystalline HfO₂ with an oxide layer of 75% Ta and 25% Mo", "family": "dipole layers between amorphous silica and largely crystalline hafnia", "design": {"dopant": "Mo", "codopant": "Ta", "share": 75}, "added_cations_1e14_per_cm2": {"Mo": 1.81, "Ta": 5.44}, "method": "Learned potentials made this structure. NEP89 quenched the two films, and PET-MAD relaxed them, and then, with every mass set to 25 u, melted the middle of the stack at 5000 K, held it at 3200 K for 4.5 ps, cooled it to 1400 K in 9 ps and then to 100 K, and relaxed it. r²SCAN at 500 eV (PAW, Γ point, dipole correction) then relaxed it for up to 12 steps, towards 0.12 eV/Å. Atoms tagged 0 stayed where the potentials put them, and those tagged 2 moved as one body. The undoped stacks' and crystalline oxides' values were calculated beforehand in the DFT code, with the same PAW files. A threshold shift is the vacuum step of a blank, which is the same stack with a layer of HfO₂, less this stack's.", "check_against_measurements": "This method missed its check: for six elements, differences between mean shifts were 0.32 V off, where 0.25 was allowed and predicting no change gives 0.44. That supports a large change's direction, and not its size. The other quantities are unchecked. No measured shift was compared for Mo.", "limits": "There is no silicon channel, gate metal or fixed charge, and the layer was put at the interface by hand. The potentials have no explicit long-range electrostatics. PET-MAD's energies favour large dipoles more than r²SCAN's do, so it probably exaggerates differences between layers. The slab's free faces can set its gap. The melt's height is fixed by an assumed volume for each oxide, which the added thickness mostly repeats.", "note": "This is one small glass. Its step scatters from glass to glass by 0.6 to 1.2 V, depending on the layer, so only the mean of many is a prediction. A state's shares are as the DFT code divides it among the atoms, and another division would give other shares.", "zero_of_the_shifts": "The blank only adds HfO₂ to HfO₂, which should shift nothing, yet its vacuum step lies 0.26 ± 0.05 V from that of the stack with no layer, for an unknown cause. So the zero of these shifts is unsure by about that much, and those from the blank were mostly more negative than the measured ones.", "threshold_shift_of_all_cells_V": {"mean": -0.332, "standard_error": 0.071, "cells": 123, "mean_from_the_stack_with_no_layer": -0.061}, "r2SCAN": {"vacuum_step_hafnia_less_silica_eV": -1.212, "slab_gap_eV": 3.131, "highest_filled_state_shares": {"O": 0.95, "Si": 0.0, "Hf": 0.05, "Mo": 0.0, "Ta": 0.0}, "lowest_empty_state_shares": {"O": 0.37, "Si": 0.01, "Hf": 0.02, "Mo": 0.56, "Ta": 0.04}, "threshold_shift_V": -0.432, "largest_force_left_eV_per_angstrom": 0.111, "dopants": {"Mo": {"effective_coordination_number": 3.76, "oxygen_bond_angstrom": 1.773, "share_of_its_oxygens_on_Si": 0.12, "share_of_its_oxygens_on_Hf": 0.38}, "Ta": {"effective_coordination_number": 4.81, "oxygen_bond_angstrom": 1.93, "share_of_its_oxygens_on_Si": 0.08, "share_of_its_oxygens_on_Hf": 0.67}}, "Si_O_Si_bridges": 46, "oxygens_on_one_Si": 4, "O_O_bonds": 0}, "structure_from_the_learned_potentials": {"cell_angstrom": [10.5, 10.5, 30.0], "elements": "O O O O O O Si Si Si O O O Si O Si Si Si Si O O O O O Si O O O Si O O Si O O O Si O O O Si O O Si O O O O O Si Si O Si O O O O O Si O O Si O Si O Si Si Si O O Si O O O O Hf Hf O Hf Hf O O Hf O O O Hf O O O O O O O Hf O Hf O O O O O Hf Hf O O O Hf Hf Hf O Hf O Hf O O O Hf O Hf O O O O O Hf O O O O O Hf O O Hf O Hf O O O Hf O O Hf Hf O O O O Mo O Ta O O Ta O Ta O O O O Ta O O Ta O O O O O O Mo Ta O O", "tags": "11001100000011010001100001110101101101101100000100001011100001010101011112222112122221212122212121222122211211112112121221211112221211111111221211111111111111111111111111111", "positions_angstrom": [[0.934, 5.1, 11.793], [3.199, 5.238, 10.45], [2.245, 6.961, 5.898], [9.739, 0.756, 5.111], [0.512, 1.111, 10.944], [7.305, 10.088, 9.853], [4.377, 3.445, 6.679], [8.325, 4.834, 6.459], [2.793, 5.748, 6.826], [3.972, 4.904, 6.047], [1.731, 2.239, 8.749], [9.006, 8.667, 5.439], [4.97, 0.175, 11.996], [4.024, 9.466, 12.54], [6.05, 4.673, 8.687], [7.814, 0.184, 11.284], [5.438, 9.182, 6.515], [8.047, 7.608, 6.236], [8.058, 1.578, 6.882], [2.23, 2.911, 11.157], [3.468, 7.771, 10.581], [2.16, 9.079, 7.648], [0.265, 2.458, 6.688], [9.608, 6.411, 8.47], [4.755, 3.789, 8.239], [6.929, 3.898, 9.834], [2.537, 7.253, 13.07], [0.264, 10.044, 11.166], [3.973, 8.956, 5.84], [8.82, 4.259, 11.7], [6.451, 1.424, 6.759], [8.017, 1.787, 11.078], [6.254, 6.122, 13.114], [10.213, 9.863, 7.318], [10.102, 4.785, 10.901], [10.463, 3.538, 9.935], [1.187, 9.284, 5.24], [5.474, 6.043, 9.41], [3.896, 2.774, 13.513], [9.506, 5.06, 7.572], [9.595, 6.057, 10.039], [2.437, 4.441, 11.6], [5.422, 9.258, 8.158], [1.712, 4.614, 7.298], [3.032, 2.526, 6.565], [6.487, 8.022, 6.109], [5.645, 2.652, 6.047], [3.894, 6.455, 9.659], [9.346, 2.083, 6.021], [3.34, 6.514, 8.138], [2.411, 8.58, 6.112], [6.914, 4.845, 7.306], [6.564, 10.438, 12.319], [8.411, 7.38, 7.845], [0.364, 9.376, 9.736], [9.221, 9.956, 11.69], [1.076, 2.39, 10.185], [0.404, 7.352, 8.241], [8.251, 6.157, 5.522], [1.647, 2.975, 7.32], [6.047, 0.08, 5.956], [2.885, 8.441, 11.984], [5.942, 1.275, 8.292], [7.57, 3.333, 11.219], [10.173, 9.781, 5.697], [5.86, 10.426, 9.182], [8.738, 3.546, 5.538], [4.797, 0.169, 10.374], [0.667, 8.96, 8.262], [3.388, 4.204, 12.875], [1.47, 9.299, 11.967], [4.52, 1.619, 12.564], [0.635, 6.61, 19.842], [2.043, 4.446, 23.357], [9.04, 4.44, 23.363], [0.291, 0.305, 23.065], [0.296, 7.03, 24.458], [7.118, 8.167, 20.733], [5.511, 9.502, 21.239], [7.294, 5.555, 23.078], [3.608, 2.799, 20.793], [7.294, 0.306, 23.072], [5.545, 5.886, 24.889], [0.275, 3.026, 22.874], [3.792, 1.777, 24.458], [7.254, 4.968, 19.609], [2.041, 0.637, 24.875], [1.948, 1.722, 20.638], [5.54, 3.074, 24.842], [3.805, 8.818, 18.662], [2.051, 8.33, 24.821], [3.81, 8.279, 22.87], [0.287, 1.778, 24.457], [8.952, 10.115, 14.37], [3.801, 7.032, 24.457], [5.836, 3.049, 17.348], [9.047, 8.327, 24.835], [8.688, 3.512, 18.336], [2.047, 5.89, 24.881], [2.034, 3.076, 24.824], [5.546, 9.691, 23.353], [0.141, 8.345, 20.692], [9.043, 0.632, 24.883], [3.796, 0.306, 23.063], [5.551, 8.328, 24.833], [7.477, 3.227, 20.678], [1.858, 1.72, 16.014], [5.546, 4.441, 23.366], [0.488, 4.105, 19.163], [2.083, 5.37, 19.157], [2.065, 4.26, 21.27], [6.748, 8.897, 17.472], [5.538, 0.631, 24.881], [5.322, 8.128, 16.362], [2.036, 9.094, 21.184], [7.29, 1.778, 24.465], [3.757, 4.12, 19.31], [9.042, 9.691, 23.356], [10.435, 9.74, 19.256], [9.049, 5.884, 24.887], [3.8, 3.027, 22.877], [0.278, 8.023, 14.842], [3.798, 5.554, 23.073], [5.345, 5.599, 19.702], [5.546, 3.922, 21.173], [5.589, 6.892, 21.207], [3.146, 0.542, 17.066], [9.034, 3.075, 24.841], [7.288, 3.024, 22.88], [2.044, 9.696, 23.35], [8.938, 9.534, 21.271], [0.292, 5.552, 23.072], [3.886, 8.409, 20.725], [4.422, 1.414, 19.538], [0.449, 2.943, 20.806], [8.885, 0.764, 17.676], [8.826, 7.152, 20.336], [7.402, 9.628, 19.28], [9.733, 4.473, 15.916], [7.175, 1.733, 19.428], [0.29, 8.277, 22.872], [7.298, 7.032, 24.464], [9.311, 5.457, 19.246], [7.3, 8.276, 22.875], [0.594, 0.087, 16.028], [0.536, 3.074, 16.375], [2.183, 6.339, 17.441], [9.853, 9.374, 15.573], [9.31, 1.728, 20.723], [8.892, 0.275, 19.549], [6.342, 5.138, 15.684], [3.445, 2.997, 16.806], [4.599, 1.464, 17.726], [2.687, 8.258, 15.835], [7.712, 2.286, 17.416], [6.336, 7.459, 18.869], [4.719, 5.806, 17.662], [9.18, 4.284, 21.193], [2.662, 2.071, 14.282], [1.955, 6.785, 14.814], [8.532, 5.072, 14.225], [6.618, 3.475, 12.53], [3.739, 7.607, 17.264], [9.459, 5.808, 17.315], [8.568, 8.654, 16.686], [3.502, 5.659, 15.298], [3.442, 6.595, 20.004], [8.245, 2.949, 15.767], [0.717, 5.418, 14.875], [6.825, 4.77, 13.92], [4.634, 4.466, 16.25], [6.105, 0.411, 17.19], [5.036, 3.38, 14.55]]}, "structure_after_r2SCAN": {"cell_angstrom": [10.5, 10.5, 30.0], "elements": "O O O O O O Si Si Si O O O Si O Si Si Si Si O O O O O Si O O O Si O O Si O O O Si O O O Si O O Si O O O O O Si Si O Si O O O O O Si O O Si O Si O Si Si Si O O Si O O O O Hf Hf O Hf Hf O O Hf O O O Hf O O O O O O O Hf O Hf O O O O O Hf Hf O O O Hf Hf Hf O Hf O Hf O O O Hf O Hf O O O O O Hf O O O O O Hf O O Hf O Hf O O O Hf O O Hf Hf O O O O Mo O Ta O O Ta O Ta O O O O Ta O O Ta O O O O O O Mo Ta O O", "tags": "11001100000011010001100001110101101101101100000100001011100001010101011112222112122221212122212121222122211211112112121221211112221211111111221211111111111111111111111111111", "positions_angstrom": [[0.938, 5.115, 11.83], [3.19, 5.273, 10.472], [2.245, 6.961, 5.898], [9.739, 0.756, 5.111], [0.531, 1.138, 10.939], [7.288, 10.108, 9.876], [4.377, 3.445, 6.679], [8.325, 4.834, 6.459], [2.793, 5.748, 6.826], [3.972, 4.904, 6.047], [1.731, 2.239, 8.749], [9.006, 8.667, 5.439], [4.977, 0.266, 12.026], [4.032, 9.543, 12.53], [6.05, 4.673, 8.687], [7.805, 0.227, 11.298], [5.438, 9.182, 6.515], [8.047, 7.608, 6.236], [8.058, 1.578, 6.882], [2.255, 2.942, 11.168], [3.482, 7.797, 10.59], [2.16, 9.079, 7.648], [0.265, 2.458, 6.688], [9.608, 6.411, 8.47], [4.755, 3.789, 8.239], [6.919, 3.926, 9.862], [2.596, 7.383, 13.14], [0.262, 10.076, 11.152], [3.973, 8.956, 5.84], [8.829, 4.286, 11.722], [6.451, 1.424, 6.759], [7.988, 1.835, 11.109], [6.311, 6.216, 13.178], [10.213, 9.863, 7.318], [10.113, 4.807, 10.922], [10.491, 3.571, 9.95], [1.187, 9.284, 5.24], [5.47, 6.049, 9.407], [3.935, 2.872, 13.622], [9.506, 5.06, 7.572], [9.603, 6.065, 10.04], [2.446, 4.469, 11.632], [5.422, 9.258, 8.158], [1.712, 4.614, 7.298], [3.032, 2.526, 6.565], [6.487, 8.022, 6.109], [5.645, 2.652, 6.047], [3.894, 6.472, 9.664], [9.346, 2.083, 6.021], [3.34, 6.514, 8.138], [2.411, 8.58, 6.112], [6.914, 4.845, 7.306], [6.563, 10.496, 12.342], [8.411, 7.38, 7.845], [0.348, 9.398, 9.725], [9.22, 10.003, 11.684], [1.102, 2.421, 10.195], [0.404, 7.352, 8.241], [8.251, 6.157, 5.522], [1.647, 2.975, 7.32], [6.047, 0.08, 5.956], [2.907, 8.508, 11.98], [5.942, 1.275, 8.292], [7.554, 3.386, 11.264], [10.173, 9.781, 5.697], [5.848, 10.44, 9.193], [8.738, 3.546, 5.538], [4.81, 0.268, 10.397], [0.667, 8.96, 8.262], [3.399, 4.257, 12.911], [1.482, 9.334, 11.933], [4.534, 1.683, 12.68], [0.631, 6.828, 20.119], [2.053, 4.678, 23.635], [9.05, 4.672, 23.641], [0.302, 0.536, 23.343], [0.307, 7.261, 24.736], [7.108, 8.377, 21.0], [5.524, 9.73, 21.497], [7.304, 5.787, 23.356], [3.624, 3.039, 21.061], [7.304, 0.538, 23.35], [5.556, 6.118, 25.167], [0.286, 3.258, 23.152], [3.803, 2.009, 24.736], [7.256, 5.282, 19.95], [2.052, 0.868, 25.153], [1.962, 1.957, 20.966], [5.55, 3.306, 25.12], [3.766, 9.075, 18.915], [2.062, 8.561, 25.099], [3.82, 8.51, 23.148], [0.298, 2.01, 24.735], [8.986, 10.361, 14.364], [3.811, 7.264, 24.735], [5.819, 3.278, 17.606], [9.057, 8.559, 25.113], [8.575, 3.67, 18.916], [2.057, 6.122, 25.159], [2.045, 3.308, 25.102], [5.557, 9.923, 23.631], [0.149, 8.564, 20.971], [9.053, 0.863, 25.161], [3.806, 0.538, 23.341], [5.561, 8.56, 25.111], [7.498, 3.454, 20.921], [1.881, 1.946, 16.162], [5.556, 4.672, 23.644], [0.48, 4.297, 19.428], [2.07, 5.57, 19.461], [2.076, 4.5, 21.53], [6.744, 9.12, 17.698], [5.548, 0.863, 25.159], [5.287, 8.35, 16.64], [2.045, 9.302, 21.465], [7.301, 2.01, 24.743], [3.751, 4.341, 19.55], [9.052, 9.922, 23.634], [10.438, 9.941, 19.53], [9.06, 6.116, 25.165], [3.811, 3.259, 23.154], [0.33, 8.318, 14.902], [3.808, 5.785, 23.351], [5.344, 5.826, 19.938], [5.542, 4.146, 21.425], [5.567, 7.121, 21.464], [3.1, 0.778, 17.279], [9.044, 3.306, 25.119], [7.299, 3.256, 23.158], [2.055, 9.927, 23.628], [8.931, 9.762, 21.547], [0.303, 5.784, 23.35], [3.895, 8.636, 20.994], [4.369, 1.663, 19.752], [0.446, 3.153, 21.092], [8.884, 1.021, 17.999], [8.838, 7.397, 20.606], [7.439, 9.788, 19.504], [9.767, 4.714, 16.066], [7.115, 1.871, 19.782], [0.301, 8.509, 23.15], [7.309, 7.263, 24.742], [9.311, 5.671, 19.546], [7.31, 8.508, 23.153], [0.518, 0.373, 16.132], [0.596, 3.35, 16.504], [2.219, 6.514, 17.742], [9.836, 9.631, 15.612], [9.312, 1.941, 21.013], [8.892, 0.47, 19.855], [6.329, 5.298, 15.754], [3.465, 3.201, 16.942], [4.565, 1.694, 17.948], [2.67, 8.407, 16.073], [7.677, 2.505, 17.81], [6.298, 7.683, 19.109], [4.754, 5.987, 17.836], [9.206, 4.523, 21.48], [2.697, 2.204, 14.421], [2.005, 7.037, 14.914], [8.525, 5.039, 14.312], [6.613, 3.553, 12.584], [3.713, 7.81, 17.568], [9.42, 5.892, 17.57], [8.522, 8.968, 16.738], [3.48, 5.83, 15.446], [3.468, 6.844, 20.194], [8.313, 3.222, 16.235], [0.714, 5.743, 15.034], [6.796, 4.84, 13.996], [4.643, 4.694, 16.419], [6.098, 0.636, 17.46], [5.052, 3.533, 14.656]]}, "run_times": ["melt and quench of 2 cells with the learned potential PET-MAD, 64 runs (173 atoms): 2,261 to 5,002 s each on 4 vCPUs (AMD EPYC, Intel Xeon).", "r²SCAN relaxation, 128 runs (173 atoms): 143 to 1,154 s each on 16 vCPUs (AMD EPYC, Intel Xeon).", "HSE06 single point, 4 runs (173 atoms): 465 to 1,065 s each on 16 vCPUs (AMD EPYC, Intel Xeon)."]}